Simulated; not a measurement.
{"formula": "AgI3O8", "space_group": "Pnc2", "property": "point defect", "of": {"defect": "Cd on Ag's site", "site": ["Ag", "2b", 0.5, 0, 0.028]}, "method": {"name": "r²SCAN supercell at one k-point, searched from several starting structures in PBEsol, relaxed in VASP, given its energies by single points in our DFT code, corrected for its size, and set against HSE06's band edges", "program": "VASP 6.6.1 for the supercells' structures, with our DFT code for their energies, our DFT code for the band edges and the permittivity, and pydefect 0.10.1 for the correction", "known_error": "Twenty donors' levels were 0.15 eV from measured ones on average, but the seven deeper than 0.1 eV were 0.4 off and the worst 1.4; formation energies were 0.5 eV off for Schottky and Frenkel pairs, nearly all in halides, and a like calculation of neutral oxygen vacancies was 0.8 eV off. All those tests but the oxygen vacancies' had VASP's energies for the supercells, and not our DFT code's. The cells weren't relaxed again in our DFT code, which would usually change the energies only slightly."}, "notes": ["Charges from +1 to −1 were calculated, in a supercell of 96 atoms whose images lie 11.6 Å apart. There, at one mean-value k-point, away from Γ, VASP relaxed twelve defect structures with PBEsol, and then, with r²SCAN, the best at each charge that the defect held. A relaxation stops, often at its first step in the second functional, once it is predicted to gain under 4 meV more in the first or 8 meV in the second, and that gain is counted. One that runs out of steps may have up to 50 meV left. The size correction (after Kumagai and Oba) uses a static permittivity of 8 to 22 by axis. Of two sites it is on the one that is lowest at a charge of +1, by 0.01 eV in PBEsol. Its other charges were started only there, and on another site its levels may differ.", "The remaining notes are on the crystal's structure and ground state.", "r²SCAN puts Cu's and Ag's filled d levels too high, so such a compound's gap is typically 0.8 to 1.5 eV too narrow, and can close.", "With spin–orbit coupling a gap in r²SCAN is usually too narrow, so it needn't be nearer the real one than the gap without."], "caution": "Some of these results are doubtful; see the notes after them.", "structure": {"cell": {"a": 8.19, "b": 8.168, "c": 11.74}, "sites": [["Ag", "2a", 0, 0, 0], ["Ag", "2b", 0.5, 0, 0.028], ["I", "2a", 0, 0, 0.5731], ["I", "2b", 0.5, 0, 0.4507], ["I", "4c", 0.2542, 0.2192, 0.8221], ["I", "4c", 0.2717, 0.7445, 0.705], ["O", "4c", 0.0526, 0.1655, 0.67], ["O", "4c", 0.079, 0.2454, 0.4124], ["O", "4c", 0.2348, 0.5689, 0.6152], ["O", "4c", 0.2336, 0.5903, 0.0877], ["O", "4c", 0.2755, 0.0031, 0.8461], ["O", "4c", 0.3331, 0.5445, 0.8531], ["O", "4c", 0.4188, 0.2387, 0.4379], ["O", "4c", 0.4876, 0.7382, 0.1822]], "relaxed_in": "r²SCAN", "starting_structure": "a measured one from the Crystallography Open Database"}, "values": {"host_band_gap_eV": 3.73, "stable_charges": [1], "further_charges_may_be_stable": true, "transition_levels": [], "formation_energy_with_fermi_level_at_valence_band_top_eV": {"+1": -0.78}, "formation_energy_with_fermi_level_in_mid_gap_eV": 1.08, "growth_for_these_energies": {"chemical_potentials_from_elements_at_0_K_eV": {"Cd": -3.75, "Ag": -0.8}, "in_equilibrium_with": ["solid AgIO₃ from the Materials Project", "solid Cd(IO₃)₂ from the Materials Project"]}}, "ground_state": {"method": "r²SCAN", "program": "our DFT code", "energy_above_hull_meV_per_atom": 0, "magnetic_order": "none"}, "notes_on_the_results": {"notes": ["Aligned by the mean electrostatic potential, HSE06's valence-band top lies 0.85 eV below r²SCAN's, and its conduction-band bottom 0.33 eV above r²SCAN's, whose gap is 2.55 eV with the supercell's settings. These values leave out spin–orbit coupling, which narrows the ground state's gap by 0.22 eV. Unless it is said below, a deep level stays put while those edges move, so its depth changes by that edge's shift.", "The formation energies and levels are from single points in our DFT code with r²SCAN, at the same k-point, on the structures that VASP relaxed: the perfect cell's and the defect's at charges of +1, 0 and −1. The elements' energies are our DFT code's too, as the chemical potentials are. The structures, the spins, the orbitals that decide which states count and the relaxation that follows a capture are VASP's. So are r²SCAN's own gap and band edges above.", "At a charge of +1, it has 8 O at 2.34 to 2.96 Å, where Ag had 8 O at 2.47 to 2.82 Å. At a charge of −1, it has 8 O at 2.29 to 2.65 Å, where Ag had 8 O at 2.47 to 2.82 Å, and 3 O atoms have moved 0.7 to 0.8 Å off their sites.", "By these energies the crystal can't form from I₂ and O₂ at 1000 K and 1 bar (−1.06 eV for I and −1.10 eV for O), so the growth that needs the least of those gases is taken, whether or not it is the best.", "The following capture's numbers are only for information, and aren't settled, since the energy of one of its two charges isn't. At a charge of −1 the defect can capture a hole from the valence-band top, which frees 2.07 eV. Its luminescence isn't settled, since with the atoms held the charge of 0 didn't stay on the defect, so these numbers are only for information. The atoms then move, by 6.4 amu^½ Å in mass-weighted distance, and give 0.86 eV to phonons, so the emission peaks at 1.21 eV. Of that relaxation, 0.22 eV is the correction for the cell's size, mostly for the ions' polarisation beyond it. The motion and its forces are only those within the cell. By the forces that set off that motion, the phonons' mean energy is 45 meV, and so the Huang–Rhys factor is 19. That makes the band 0.46 eV wide at half its height in the cold, and 0.55 eV at 300 K. The two states' parabolas cross 0.43 eV up, which is the classical barrier to capture without light. Any error in HSE06's gap passes into these energies. This capture is at the level (0/−1), 2.07 eV above the valence-band top and 1.66 eV below the conduction-band bottom. That isn't among the levels above, since the state at a charge of 0 misses being stable by 0.26 eV where it comes nearest. In that state, with one unpaired electron and 52% of the atoms' spin on one I, it has 8 O at 2.30 to 2.74 Å, where Ag had 8 O at 2.47 to 2.82 Å.", "At a charge of −1, but for the move of the conduction-band bottom to HSE06's, electrons are bound hardly more deeply than in the perfect crystal, if at all, and may lie on the host. So that charge isn't counted. Whether a charge more negative than +1 is stable isn't known, since that turns on an energy that this method can't give.", "These numbers aren't settled, and are only for information. With the Fermi level at the valence-band top, the formation energy came out at 1.81 eV at a charge of 0 and 3.88 eV at −1. Counted from the valence-band top, the runs put the level (+1/−1) at 2.33 eV.", "With the Fermi level less than 0.78 eV above the valence-band top its energy is below zero, so it would form until it had pushed the Fermi level back.", "Only the nearest neighbours are listed, so longer bonds may be left out. HSE06 often makes so wide a gap too narrow, by a few tenths of an eV or, in the widest, by over 2 eV, so levels may lie further from one edge or both than is given, and one just inside the true gap may be missed. The edges' error also passes into the formation energies of charged states, and of those with a shallow or localised carrier.", "The remaining notes are on the crystal's structure and ground state.", "The ground state's band edges weren't searched for again with spin–orbit coupling, so its gap with that may be too wide."]}, "run_times": {"this_property": ["Our DFT code, r²SCAN single point (48 atoms, 18 k-points): 40 s on 4 vCPUs (AMD EPYC).", "Our DFT code, HSE06 single point with band energies (48 atoms, 18 k-points, bands at 2 k-points): 9.1 min on 32 vCPUs (AMD EPYC).", "Our DFT code, r²SCAN single point with band energies (48 atoms, 24 k-points, bands at 4 k-points): 23 s on 16 vCPUs (AMD EPYC).", "Our DFT code, r²SCAN DFPT Γ-point phonons, permittivity and Born charges with their ground state (48 atoms, 24 k-points, further k-points of its own for the field's response): 8.5 min on 16 vCPUs (AMD EPYC).", "pydefect, finite-size charge corrections, 12 runs: 2 to 3 s each on 4 vCPUs, summing to 29 s.", "Our DFT code, r²SCAN single point, 4 runs (96 atoms, 1 k-point): from 45 s (charged cell) to 81 s (spin-polarised) on 4 vCPUs (Intel Xeon), summing to 3.8 min.", "Its runs, timed or not, include those on the perfect crystal, and any on an element, but not those behind its hull of competing phases."]}}